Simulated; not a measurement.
{"material": "amorphous In₅₈Ge₂₃Mg₁₉ oxide", "nominal_atomic_percent": {"Ge": 9.13, "In": 23.02, "Mg": 7.54, "O": 60.32}, "how_its_cells_were_made": "The learned potential PET-MAD-S 1.6 cooled 6 melts of about 99 atoms (starting temperature 3500 to 3800 K) at 77 to 84 K/ps, with its pressure corrected to DFT's, to 45% of their starting temperature, and then to 300 K in a few ps. VASP, in r²SCAN+rVV10 without spin, then relaxed each glass's atoms and volume at 0 K. Springs kept the hot anions from pairing. So fast a quench leaves more disorder than a real glass has, and the composition may really crystallise or unmix.", "cells": 6, "density": {"method": "The volume that VASP's r²SCAN+rVV10 gave after the learned potential's quench.", "known_error": "It was 4% from the measured density (root mean square) in 45 oxide glasses and dense films.", "g_per_cm3": 5.76}, "thermal_conductivity": {"method": "Calculated by the harmonic theory of Allen and Feldman, in r²SCAN+rVV10 without spin, by our plane-wave PAW DFT code. That relaxed each cell's atoms again at its volume, to 0.003 eV/Å, and found its force constants by perturbation theory, at 500 eV and Γ. They were interpolated to 4×4×4 wavevectors, with the long-ranged forces of the Born charges. A mode's diffusivity sums its couplings to the others by the heat flux, and we gave that sum's delta function a Gaussian's standard deviation of 1.1 meV, which is four spacings of the lower half of the modes. The modes have Bose–Einstein statistics, and the structure is frozen at every temperature. Anharmonicity, the long free paths of sound waves, any electrons' heat and a film's interfaces are left out.", "known_error": "It usually reads low, and it failed its check on films. For about 55 bulk oxide glasses at room temperature, it gave a median 0.8 of the measured value, and 0.65 to 1.1 for eight in ten. About a quarter of those were measured as diffusivities, which we multiplied by our own heat capacities. For 19 oxide and nitride films the median was 0.8 too, but that range was 0.5 to 1.6, and it predicted the changes between one laboratory's films no better than assuming none. In–Zn and In–Ga–Zn oxides read 0.45 to 0.75, and no oxide of Hf or Zr could be checked. Other temperatures are nearly unchecked, and the cold values can be much lower still, as Si₃N₄'s was at 100 K.", "numerical_tests": "In tests on three to fourteen oxide cells each, other k-points, a higher cutoff or HSE06 moved the value at 300 K by under 2%. Twice the atoms moved Al₂O₃'s by 2%, and SiO₂'s by −1 ± 8%. VASP's force constants, with our own sum, agreed within 3% in two cells.", "cautions": ["Some of these results are doubtful; see the notes after them."], "at_300_k_w_per_m_k": 0.739, "its_standard_error_over_the_cells": 0.009, "by_cell_at_300_k_w_per_m_k": {"1": 0.766, "2": 0.709, "3": 0.761, "4": 0.717, "5": 0.74, "6": 0.744}, "thermal_diffusivity_at_300_k_mm2_per_s": 0.301, "by_temperature_w_per_m_k": {"100 K": 0.411, "150 K": 0.544, "200 K": 0.635, "250 K": 0.697, "300 K": 0.739, "400 K": 0.791, "500 K": 0.819, "600 K": 0.835}, "notes_on_the_results": {"cautions": ["In cell 1, some interpolated modes away from Γ are imaginary, and are left out."]}}, "minimum_thermal_conductivity": {"method": "Cahill and Pohl's formula, for comparison, with the speeds of sound from Voigt's averages of VASP's r²SCAN+rVV10 elastic constants. For those a learned potential proposed how the ions follow a strain.", "known_error": "For about 75 oxides and nitrides, the value at 300 K was a median 1.0 times the measured one, and 0.7 to 1.6 for eight in ten. Such cells' Young's moduli average about a fifth under the measured ones, so the speeds are probably a tenth low.", "longitudinal_and_transverse_speeds_km_per_s": [5.03, 2.53], "at_300_k_w_per_m_k": 0.92, "at_high_temperature_w_per_m_k": 1.0}, "thermodynamics": {"method": "Our harmonic sums over the same r²SCAN+rVV10 modes of our DFT code, at constant volume.", "known_error": "They weren't checked against measurements. They leave out anharmonicity, expansion, the glass transition and the configurational entropy.", "heat_capacity_j_per_g_k": {"100 K": 0.183, "150 K": 0.271, "200 K": 0.339, "250 K": 0.39, "300 K": 0.427, "400 K": 0.475, "500 K": 0.501, "600 K": 0.518}, "vibrational_entropy_at_300_k_j_per_k_and_mole_of_atoms": 20.6, "zero_point_energy_mev_per_atom": 66.9}, "vibrations": {"method": "Our sums over the same harmonic r²SCAN+rVV10 modes and Allen–Feldman diffusivities of our DFT code, with the cells pooled. A participation ratio is 1 where all atoms share a mode's energy equally.", "known_error": "They weren't checked against measurements. In four cells of various glasses, VASP's wavenumbers agreed within about 5 cm⁻¹ (root mean square). So small a cell describes the lowest band poorly, and overstates a localised mode's participation ratio.", "columns": ["per cent of the modes", "their mean diffusivity in mm²/s", "per cent of the conductivity at 300 K", "their mean participation ratio at Γ", "per cent of the infrared intensity at Γ, by the Born charges of every cell"], "by_wavenumber_per_cm": {"0 to 50": [1.9, 0.85, 6.9, 0.2, 0.3], "50 to 100": [8.1, 0.484, 16.9, 0.26, 1.1], "100 to 150": [10.4, 0.399, 17.6, 0.32, 2.4], "150 to 200": [9.4, 0.354, 13.8, 0.38, 3.5], "200 to 250": [8.4, 0.279, 9.3, 0.38, 4.9], "250 to 300": [7.3, 0.231, 6.4, 0.35, 6.2], "300 to 350": [7.2, 0.214, 5.5, 0.33, 7.7], "350 to 400": [7.3, 0.227, 5.6, 0.32, 11.3], "400 to 450": [6.7, 0.242, 5.1, 0.3, 13.3], "450 to 500": [6.3, 0.237, 4.3, 0.27, 13.0], "500 to 550": [5.9, 0.217, 3.4, 0.23, 8.6], "550 to 600": [4.9, 0.182, 2.1, 0.17, 5.7], "600 to 650": [3.9, 0.137, 1.2, 0.13, 4.3], "650 to 700": [3.6, 0.116, 0.8, 0.11, 5.4], "700 to 750": [3.0, 0.096, 0.5, 0.09, 4.2], "750 to 800": [2.9, 0.078, 0.4, 0.07, 4.1], "800 to 850": [1.9, 0.071, 0.2, 0.05, 3.1], "850 to 900": [0.8, 0.026, 0.0, 0.03, 0.9], "900 to 950": [0.1, 0.025, 0.0, 0.02, 0.1]}}, "dielectric_response": {"method": "Perturbation theory in r²SCAN+rVV10 by our DFT code, on a shifted 2×2×2 mesh, with the ions' part from the harmonic modes at Γ. One soft mode can dominate that part in a cell, so these are medians over every cell.", "known_error": "These weren't themselves checked against measurements. In 356 oxide cells both constants were a median 2% above those of a method in VASP, whose static constant erred by about 25% against measured oxides. That one was 1.6 to 1.8 times too high for five of nine films with much La or Zr, and only 0.4 to 0.6 of the four highest measured constants, those of Nb₂O₅, SrTa₂O₆, LaLuO₃ and a bismuth borate.", "electronic_dielectric_constant": 3.9, "static_dielectric_constant": 14.2, "mean_born_charges_e": {"Ge": 3.41, "In": 3.22, "Mg": 2.11, "O": -2.01}}, "run_times": ["r²SCAN+rVV10 relaxation, perturbation theory with a field and Allen–Feldman sums in our DFT code, 6 runs (96 to 103 atoms): 513 to 704 s each on 16 vCPUs (AMD EPYC)."]}